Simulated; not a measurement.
{"formula": "GdNpSe4", "space_group": "Imm2", "property": "orbital make-up of the electronic states", "method": {"name": "r²SCAN+rVV10, with Löwdin's projections of the states", "program": "our DFT code", "known_error": "In our tests on 61 crystals, our DFT code and VASP agreed within 0.05 eV on a centre and 1 point on a share nine times in ten, but another choice of orbitals often changes a share by 10 to 60% of itself, and typically moves a centre by 0.1 eV, or by 0.3 for an early metal's d and 0.7 for a metal's p."}, "notes": ["Our DFT code projects the states on free atoms' orbitals, made orthogonal by Löwdin's method, and our own script averages over energy, so counts and shares are approximate.", "A shell's centre is the mean energy of the middle 80% of its filled states, over all its element's atoms, and its marks are the means around their 10% and 90% points. Its count includes its share of the bonds, so a formally empty shell has one too.", "r²SCAN puts Gd's filled 4f states about 3 eV too high, and its empty ones too low.", "Energies are from the Fermi level, and states are counted down to −12 eV, or −17 for Gd 5d, Np 6d and Se 4p. A shell may have gaps between its marks, so its centre is a mean and needn't be a level. Weight in a distant band can pull a mark far out, and the centre too.", "In reality the 5f states of Np are much changed by spin–orbit coupling and by correlation, which are left out, so their figures are only a rough guide.", "Densities of states are of both spins, and are converged to about 5%, except beside narrow peaks and in dips. Those at the Fermi level are averaged over about 0.1 eV, so beside a steep edge they take in its tail.", "The rest of the states lies in shells that aren't named, such as most elements' outer s, or in no orbital, as between the atoms. Most metals' empty p shells aren't projected on, so their neighbours' counts and shares take in part of that weight.", "The d shells of Gd and Np are wide enough to take in part of the neighbours' states, so their weight in the filled states and at the Fermi level can be too high.", "These states are calculated without spin–orbit coupling, which would split Gd 4f and Se 4p.", "The remaining notes are on the crystal's structure and ground state.", "A partly filled 5f shell has several states in r²SCAN, and a calculation can end in one that is up to 0.1 eV per atom above the lowest, with another gap and another ranking of the magnetic orders.", "The ground state's moments on neptunium are the spins alone, without the orbital moments that spin–orbit coupling brings. The real moments on neptunium, and their order, may be quite different, or they may vanish.", "r²SCAN puts the filled 5f levels of neptunium too high and the empty ones too low, which can close a gap.", "r²SCAN+rVV10 can give a metal moments that are too large, or that the real one lacks, and can choose the wrong order."], "caution": "The crystal's structure or ground state is in some doubt; see the notes after the results.", "values": {"filled_shells": {"Gd 5d": {"electrons_per_atom": 1.9, "centre_eV": null, "lower_mark_eV": null, "upper_mark_eV": -1.3}, "Gd 4f": {"electrons_per_atom": 7.1, "centre_eV": -5.03, "lower_mark_eV": -5.1, "upper_mark_eV": -5.0}, "Np 6d": {"electrons_per_atom": 2.2, "centre_eV": null, "lower_mark_eV": null, "upper_mark_eV": -1.4}, "Np 5f": {"electrons_per_atom": 4.0, "centre_eV": -0.83, "lower_mark_eV": -2.0, "upper_mark_eV": -0.2}, "Se 4p": {"electrons_per_atom": 4.4, "centre_eV": -2.61, "lower_mark_eV": -4.6, "upper_mark_eV": -1.1}}, "states_at_the_fermi_level_per_eV_per_atom": 0.55, "mean_states_per_eV_per_atom_in_ranges_from_the_fermi_level": {"−1.5 to 0 eV": 0.86, "−0.3 to 0 eV": 0.4, "0 to 0.3 eV": 0.28, "0 to 1.5 eV": 0.43}, "shares_at_the_fermi_level_percent": {"Np 5f": 70, "Se 4p": 22, "Np 6d": 4, "Gd 5d": 2, "the rest": 2}, "states_at_the_fermi_level_per_eV_per_atom_of_its_element": {"Gd 5d": 0.066, "Gd 4f": 0.015, "Np 6d": 0.12, "Np 5f": 2.29, "Se 4p": 0.18}}, "structure": {"cell": {"a": 4.055, "b": 5.525, "c": 13.352}, "sites": [["Gd", "2a", 0, 0, 0], ["Np", "2a", 0, 0, 0.2846], ["Se", "2b", 0, 0.5, 0.3503], ["Se", "2b", 0, 0.5, 0.9349], ["Se", "4d", 0, 0.2525, 0.645]], "relaxed_in": "r²SCAN+rVV10", "starting_structure": "a calculated one, made by putting other elements into a structure from the Materials Project or the Crystallography Open Database and relaxing it with the learned potential PET-OMat"}, "ground_state": {"method": "r²SCAN+rVV10", "program": "our DFT code", "energy_above_hull_meV_per_atom": 33, "magnetic_order": "antiferromagnetic"}, "notes_on_the_results": {"notes": ["Part of Gd 5d lies far down, among the s bands, which pull its lower mark down to −11.6 eV, and can pull its centre too, which comes out at −3.49 eV, so neither is given as a value.", "Part of Np 6d lies far down, among the s bands, which pull its lower mark down to −12.6 eV, and can pull its centre too, which comes out at −4.14 eV, so neither is given as a value.", "Within 1.5 eV of the Fermi level the density of states, per eV and atom and averaged over about 0.1 eV, is highest (1.61) at −0.60 eV. It stays above half of that from −0.72 to −0.43 eV. Within 1.5 eV of the Fermi level it is lowest (0.084) at +0.60 eV.", "The remaining notes are on the crystal's structure and ground state.", "In its magnetic order, a distortion strains the crystal by up to 0.4% and shifts atoms by up to 0.02 Å, which is averaged out in the structure that is given."]}, "run_times": {"this_property": ["Our DFT code, r²SCAN+rVV10 single point with density of states (12 atoms, 6×6×6 k-mesh, 1,210-point k-mesh for the density of states, spin-polarised): 3.4 min on 16 vCPUs (Intel Xeon)."]}}